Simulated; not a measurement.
{"formula": "SrCo2(PO4)2", "space_group": "P-1", "property": "surface energy and band edges", "of": {"face": "(0 1 0)", "termination": "Co, with O (out of PO) at 0.09 Å, O at 0.77 Å, O at 0.91 Å, P (out of PO) at 1.10 Å and O at 2.08 Å beneath it as cut"}, "method": {"name": "r²SCAN+U (U = 2.3 eV on Co) on a slab", "program": "dft"}, "notes": ["The cut isn't flat, but goes round some atoms.", "The cut breaks 12.0 Co–O (2.00 to 2.07 Å) and 4.0 Sr–O (2.59 Å) bonds per nm², for the two new faces together.", "In the slab, the orbitals that have a U started from the crystal's own filling. The free atoms were slightly shaken. The outer ions' other fillings weren't searched, and one may lie lower.", "The slab is bare and stoichiometric. A learned potential (PET-OMat) chose its cut and starting positions, from which r²SCAN+U relaxed it.", "The remaining notes are on the crystal's structure and ground state.", "A crystal with this formula and space group has been made, but this one began from another, predicted structure, and needn't have the same arrangement of atoms.", "In our tests on oxides, the gap in r²SCAN with a U missed measured ones by 0.5 eV on average, and was about as often too wide as too narrow.", "r²SCAN+U can choose the wrong magnetic order, or give one to a crystal that really has none."], "caution": "Some of these results are doubtful; see the notes after them.", "structure": {"cell": {"a": 5.491, "b": 6.758, "c": 9.281, "alpha": 110.48, "beta": 101.31, "gamma": 98.18}, "sites": [["Sr", "2i", 0.25, 0.202, 0.448], ["Co", "2i", 0.1412, 0.8506, 0.058], ["Co", "2i", 0.4918, 0.3983, 0.149], ["P", "2i", 0.1077, 0.5767, 0.2647], ["P", "2i", 0.3408, 0.0262, 0.8015], ["O", "2i", 0.1202, 0.954, 0.8672], ["O", "2i", 0.1199, 0.4136, 0.1001], ["O", "2i", 0.1547, 0.4763, 0.7041], ["O", "2i", 0.1625, 0.8056, 0.2669], ["O", "2i", 0.2418, 0.9964, 0.6297], ["O", "2i", 0.322, 0.5467, 0.3841], ["O", "2i", 0.4557, 0.1129, 0.1874], ["O", "2i", 0.4886, 0.2638, 0.9145]], "relaxed_in": "r²SCAN+U (U = 2.3 eV on Co)", "starting_structure": "a calculated one from the Open Quantum Materials Database", "slab": {"atoms": 104, "thickness_A": 12.3, "surface_cell": {"a": 9.28, "b": 10.98, "gamma": 101.3}}}, "values": {"surface_energy_J_per_m2": null, "ionisation_energy_eV": null, "electron_affinity_eV": null}, "ground_state": {"method": "r²SCAN+U", "program": "dft", "energy_above_hull_meV_per_atom": 0, "magnetic_order": "antiferromagnetic"}, "notes_on_the_results": {"notes": ["The slab, or the cell that it's set against, may not have kept the crystal's state of spins and orbitals. So its figures are unreliable, and none is given as a value."], "on_the_method": {"known_error": "None applies, since it gives no value."}}, "run_times": {"this_property": ["The learned potential PET-OMat, first guess at the structure, which DFT may not use (52 atoms): 10 s on 4 vCPUs (AMD EPYC).", "The learned potential PET-OMat, screening and relaxations of candidate slabs, 6 runs: from 6 s (at most 96 atoms) to 20 min (at most 200 atoms, 12 faces) on 16 vCPUs (AMD EPYC), summing to 29 min.", "r²SCAN+U relaxation in a fixed cell, 9 runs (spin-polarised): from 2.4 min (52 atoms, 24 k-points, 6 steps) to 18 min (104 atoms, 4 k-points, cell with vacuum, 19 steps) on 16 vCPUs (Intel Xeon), summing to 74 min.", "r²SCAN+U single point, 11 runs (spin-polarised): from 23 s (52 atoms, 24 k-points) to 5.7 min (156 atoms, 9 k-points, cell with vacuum) on 16 vCPUs (Intel Xeon), summing to 26 min.", "r²SCAN+U single point with band energies, 4 runs (spin-polarised): from 18 s (52 atoms, 12 k-points, bands at 1 k-point) to 13 min (156 atoms, 9 k-points, bands at 17 k-points, cell with vacuum) on 16 vCPUs (Intel Xeon), summing to 24 min.", "HSE06 single point with band energies (52 atoms, 12 k-points, bands at 3 k-points, spin-polarised): 1.9 min on 32 vCPUs (Intel Xeon).", "HSE06 single point, unfinished, 2 runs (104 atoms, 4 k-points, spin-polarised, cell with vacuum): 19 h each on 32 vCPUs (Intel Xeon).", "Together these used 1242 vCPU-hours.", "These runs were for 4 cuts of its faces together."]}}